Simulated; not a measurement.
{"formula": "TbCoSn2", "space_group": "P-1", "property": "magnetic ground state among collinear orders", "method": {"name": "r²SCAN", "program": "our DFT code", "known_error": "On metals of V to Ni other than oxides and halides in our tests, it told rightly whether a magnet has a net moment or is an antiferromagnet in 82 of 96, made strong magnets' net moments 14% too large on average, and gave moments to 13 of 22 that have no magnetic order. Its competing phases and elements may have used any of our builds. Put on one zero, their energies agreed within 0.13 meV per atom in nine of ten, but about one magnetic run in fifty ended in another state."}, "notes": ["The moments are spins alone, and a site's is that within a sphere whose radius is about 0.4 of its atom's shortest bond.", "The values with spin–orbit coupling rest on a further run, with no atom moved and the spins started along c. All the others leave it out. That run, and the one without it on the same k-points, are VASP's in r²SCAN, since our DFT code can't add it with our PAW files that hold 4f electrons in the core. VASP's hold them there too.", "Tb is calculated as trivalent, with its 4f electrons held in the core, so their moment and levels are left out. Its PAW file is pslibrary's, regenerated with an added f projector that was set by agreement with VASP.", "r²SCAN puts the magnetic metals Cr, Fe and Co too low in energy beside many of their compounds, so one that has been made can seem unstable, most of all where that element is among its competing phases.", "Plain r²SCAN's moments in the antiferromagnetic metals that we tested were about right where the measured ones are large, but 1 to 2 μB too high where those are about 2 μB or less. Plain r²SCAN also gives moments, small or large, to many metals that have no magnetic order.", "The ground state's values with spin–orbit coupling are our DFT code's without it, plus the changes that VASP finds in r²SCAN, since our DFT code can't add it with our PAW files that hold 4f electrons in the core."], "caution": "Some of these results are doubtful; see the notes after them.", "values": {"magnetic_order_without_4f_moments": "antiferromagnetic", "kind_of_order_is_decided_in_this_method": true, "net_moment_without_4f_moments_μB_per_formula_unit": 0.0, "site_moments_without_4f_moments_μB": {"Co": [1.12, -1.12]}, "with_spin_orbit": {"sizes_of_spin_moments_without_4f_moments_μB": {"Co": 1.11}}, "without_it_on_the_same_k_points": {"sizes_of_spin_moments_without_4f_moments_μB": {"Co": 1.12}}, "list_of_orders": [{"order": "the ground state's order (spins opposed in half of the Co–Co pairs at 4.13 Å, all at 4.21 Å, none at 4.23 Å, all at 4.38 Å and half at 6.86 Å)", "energy_meV_per_magnetic_atom": -81}, {"order": "spins opposed in half of the Co–Co pairs at 4.13 Å, none at 4.21 Å, all at 4.23 Å, all at 4.38 Å and half at 6.86 Å", "energy_meV_per_magnetic_atom": -77}, {"order": "spins opposed in all of the Co–Co pairs at 4.13 Å, none at 4.21 Å, none at 4.23 Å, all at 4.38 Å and none at 6.86 Å (0.8 μB on Co)", "energy_meV_per_magnetic_atom": -15.7}, {"order": "spins opposed in half of the Co–Co pairs at 4.13 Å, all at 4.21 Å, none at 4.23 Å, none at 4.38 Å and half at 6.86 Å (0.8 μB on Co)", "energy_meV_per_magnetic_atom": -15.4}, {"order": "no moments", "energy_meV_per_magnetic_atom": 0}]}, "structure": {"cell": {"a": 4.354, "b": 4.378, "c": 9.363, "alpha": 98.03, "beta": 90, "gamma": 90.35}, "sites": [["Tb", "2i", 0.2494, 0.1862, 0.2376], ["Co", "2i", 0.2502, 0.3048, 0.6516], ["Sn", "2i", 0.2504, 0.3439, 0.9154], ["Sn", "2i", 0.2501, 0.7552, 0.4998]], "relaxed_in": "r²SCAN", "starting_structure": "a calculated one from the Materials Project"}, "ground_state": {"method": "r²SCAN", "program": "our DFT code", "energy_above_hull_meV_per_atom": 90}, "notes_on_the_results": {"notes": ["By their coarse meshes of k-points, the list's energies can be several meV off.", "The crystal's structure is within 0.1 Å of space group P2_1/m.", "The crystal's relaxation began in space group Cmcm with 8 atoms in the primitive cell, and didn't keep that symmetry.", "Another structure of this formula, one from Alexandria in space group Cmcm, lies 12 meV per atom below the crystal.", "Spins are opposed in half of the Co–Co pairs at 4.13 Å and in all at 4.21 Å. The spins form alternating (1 1 −1) layers, 3.0 Å apart. Only some starts reach its moments, and DFT often gives such a metal moments that the real one lacks, so this one's may not be real.", "This is the lowest state found from 27 collinear starts. The list's distances and energies, per Co, are from rougher runs with fewer k-points, on one structure close to the final one. With the two compared states relaxed and with the full k-points, this state lies 60 meV per Co below the state without moments. The list leaves out further states, from −13.4 up.", "The state without moments gains 50 meV per Co by a distortion that changes the crystal's symmetry, to which an opposed order led, and the comparison allows for that."]}}